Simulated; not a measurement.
{"formula": "Ca3Mn3N5", "space_group": "P-1", "property": "band gap and magnetic moments under pressure", "method": {"name": "r²SCAN, from cells of slightly less and more volume with the shape and atoms relaxed, at 0 K", "program": "dft", "known_error": "In our tests of r²SCAN on nine mostly stiff crystals without moments, the gap's dE/d ln V was on average 1.0 eV from the measured one and its dE/dP 7 meV per GPa, though a soft crystal's error per GPa can be many times that, and those tests say nothing of a magnet's slopes."}, "notes": ["The remaining notes are on the crystal's structure and ground state.", "r²SCAN can choose the wrong magnetic order, or give one to a crystal that really has none."], "caution": "The crystal's structure or ground state is in some doubt; see the notes after the results.", "values": {"gap_slope_with_pressure_meV_per_GPa": -19.3, "gap_slope_with_log_volume_eV": 1.98, "least_direct_gap_slope_with_log_volume_eV": 1.18, "log_moment_slope_with_log_volume": 0.81, "hydrostatic_bulk_modulus_GPa": 102}, "structure": {"cell": {"a": 5.728, "b": 6.801, "c": 8.321, "alpha": 106.86, "beta": 106.35, "gamma": 93.78}, "sites": [["Ca", "2i", 0.1458, 0.1792, 0.2001], ["Ca", "2i", 0.1652, 0.3735, 0.8798], ["Ca", "2i", 0.3046, 0.906, 0.5934], ["Mn", "2i", 0.2042, 0.452, 0.5691], ["Mn", "2i", 0.3839, 0.6374, 0.2782], ["Mn", "2i", 0.4021, 0.8206, 0.9699], ["N", "2i", 0.1085, 0.5529, 0.3729], ["N", "2i", 0.2789, 0.0279, 0.8917], ["N", "2i", 0.2084, 0.7251, 0.0734], ["N", "2i", 0.337, 0.2018, 0.5029], ["N", "2i", 0.4489, 0.6075, 0.7991]], "relaxed_in": "r²SCAN", "starting_structure": "a calculated one from the Alexandria database"}, "ground_state": {"method": "r²SCAN", "program": "dft", "energy_above_hull_meV_per_atom": 47, "band_gap_eV": 0.25, "magnetic_order": "antiferromagnetic"}, "notes_on_the_results": {"notes": ["With 1% less and more volume (steps of 0.01 in ln V), and the shape and atoms relaxed, in the same magnetic order, the pressure changes by +1.05 and −1.00 GPa, which is a bulk modulus of 102 GPa. Each 1% of volume changes a by 0.35%, b by 0.26% and c by 0.33%, and the angles too.", "The r²SCAN gap changes by −20 meV when squeezed and by +20 meV when stretched, so dE/d ln V is 1.98 eV and dE/dP is −19.3 meV per GPa.", "The least direct gap changes by −12 meV when squeezed and by +12 meV when stretched, so its dE/d ln V is 1.18 eV and its dE/dP is −11.6 meV per GPa.", "The integral of the spin density's size, which is 0.87 μB per atom, changes by −0.82% when squeezed and by +0.80% when stretched, so d ln m/d ln V is 0.81.", "The remaining notes are on the crystal's structure and ground state.", "The crystal's relaxation moved far from the starting structure.", "Calculated moments can open a gap as narrow as this crystal's in one that is really a metal, as r²SCAN's do in TaSe₂, though a real gap may also be wider."]}, "run_times": {"this_property": ["r²SCAN relaxation in a fixed cell, 9 runs (44 atoms, 64 k-points, spin-polarised): from 89 s (2 steps) to 3.8 min (6 steps) on 16 vCPUs (Intel Xeon), summing to 23 min.", "r²SCAN single point with band energies, 3 runs (44 atoms, 64 k-points, bands at 157 k-points, spin-polarised): 2.9 to 4.9 min each on 16 vCPUs (Intel Xeon), summing to 11 min.", "Together these used 9.0 vCPU-hours."]}}